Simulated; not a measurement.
{"formula": "NaClO4·H2O", "space_group": "C2/c", "property": "orbital make-up of the electronic states", "method": {"name": "r²SCAN, with Löwdin's projections of the states", "program": "our DFT code", "known_error": "In our tests on 61 crystals, our DFT code and VASP agreed within 0.05 eV on a centre and 1 point on a share nine times in ten, but another choice of orbitals often changes a share by 10 to 60% of itself, and typically moves a centre by 0.1 eV, or by 0.3 for an early metal's d and 0.7 for a metal's p."}, "notes": ["Our DFT code projects the states on free atoms' orbitals, made orthogonal by Löwdin's method, and our own script averages over energy, so counts and shares are approximate.", "A shell's centre is the mean energy of the middle 80% of its filled states, over all its element's atoms, and its marks are the means around their 10% and 90% points. Its count includes its share of the bonds, so a formally empty shell has one too.", "What a shell has below the lowest energy that is counted, as in the 2s bands of N, O and F, is left out, so its count can be short.", "Energies are from the valence-band top, and states are counted down to −12 eV. A shell may have gaps between its marks, so its centre is a mean and needn't be a level. Weight in a distant band can pull a mark far out, and the centre too.", "The shares of the highest filled and the lowest empty state are means over any states that are degenerate with them. Those within 0.3 eV can differ, since a flatter band nearby can outweigh that state.", "The remaining notes are on the crystal's structure and ground state.", "The gap in r²SCAN is typically 20 to 30% too narrow, by our tests."], "caution": "Some of these results are doubtful; see the notes after them.", "structure": {"cell": {"a": 15.365, "b": 5.502, "c": 10.93, "beta": 109.79}, "sites": [["Na", "4c", 0.25, 0.25, 0], ["Na", "4e", 0, 0.5392, 0.25], ["H", "8f", 0.1072, 0.426, 0.5187], ["H", "8f", 0.1467, 0.3082, 0.422], ["Cl", "8f", 0.1274, 0.0262, 0.1962], ["O", "8f", 0.068, 0.1814, 0.6459], ["O", "8f", 0.0758, 0.2485, 0.1554], ["O", "8f", 0.1274, 0.4638, 0.4461], ["O", "8f", 0.1611, 0.0158, 0.3377], ["O", "8f", 0.2044, 0.0183, 0.1493]], "relaxed_in": "r²SCAN", "starting_structure": "a measured one from the Crystallography Open Database"}, "values": {"filled_shells": {"H 1s": {"electrons_per_atom": 0.3, "centre_eV": -6.07, "lower_mark_eV": -7.4, "upper_mark_eV": -3.3}, "Cl 3p": {"electrons_per_atom": 1.4, "centre_eV": -7.15, "lower_mark_eV": -7.4, "upper_mark_eV": -5.4}, "O 2p": {"electrons_per_atom": 4.8, "centre_eV": -2.65, "lower_mark_eV": -7.1, "upper_mark_eV": -0.2}}, "shares_within_0.3_eV_of_the_valence_band_top_percent": {"O 2p": 99, "the rest": 1}, "shares_within_0.3_eV_of_the_conduction_band_bottom_percent": {"O 2p": 12, "H 1s": 11, "the rest": 77}, "shares_of_the_highest_filled_state_percent": {"O 2p": 100}, "shares_of_the_lowest_empty_state_percent": {"O 2p": 11, "H 1s": 10, "the rest": 79}}, "ground_state": {"method": "r²SCAN", "program": "our DFT code", "energy_above_hull_meV_per_atom": 46, "magnetic_order": "none"}, "notes_on_the_results": {"notes": ["The rest of the states lies in shells that aren't named, such as most elements' outer s, or in no orbital, as between the atoms. At the conduction-band bottom it is so large that the named shells are a poor description. Most metals' empty p shells aren't projected on, so their neighbours' counts and shares take in part of that weight."]}, "run_times": {"this_property": ["Our DFT code, r²SCAN single point with density of states (36 atoms, 75 k-points, 726-point k-mesh for the density of states): 62 s on 16 vCPUs (AMD EPYC)."]}}